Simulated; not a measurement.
{"formula": "SrScAu", "space_group": "P4/nmm", "property": "optical response and colour of a metal", "method": {"name": "r²SCAN", "program": "dft", "known_error": "In our tests on 21 metals, its reflectance near 633 nm missed the measured one by 4 percentage points in the median, but by 19 to 28 in copper, TiN and AuAl₂, and in an earlier test by 38 in VN."}, "notes": ["The spectrum is that of independent particles, without local fields or spin–orbit coupling. The free electrons' damping isn't calculated, but taken as 0.1 eV. The transitions between bands are smeared by 0.1 eV, and their lifetimes, which would smooth peaks and dips, are left out.", "A reflectance is a flat surface's at normal incidence, and the colour is that of its mirror reflection in daylight. They and ε are means over polarisations. The film is free-standing and has that mean ε, and the sunlight is AM1.5G. The sphere is far smaller than the wavelength, and a value for a range is a mean over photon energy. The dip is the lowest clear local minimum from 390 to 750 nm, and its place is only rough.", "r²SCAN puts the filled d bands of Au too high, so any transitions from them begin too low, in a true metal by some tenths of an eV. These are the figures of the magnetic order that is given, and can change much with that order. The plasma energy and colour can be far off if the moments are false.", "The lowest plasmon is taken as the first energy at which ε₁ rises through zero with an ε₂ under 2, or under 5 if that zero is sharp. The strongest peak of energy loss can lie far higher. Over 8 eV ε₁ often grazes zero, so the plasmon can be many eV wide, and another zero could have counted. Its energy hasn't been tested against measurement."], "caution": "The crystal's structure or ground state is in some doubt; see the notes after the results.", "values": {"unscreened_plasma_energy_of_free_electrons_eV": 2.61, "least_unscreened_plasma_energy_over_polarisations_eV": 1.68, "polarisation_of_plasmon_and_onset": "across c", "lowest_plasmon_eV": 10.91, "interband_onset_eV": null, "reflectance_percent": {"450 nm": 47, "550 nm": 46, "633 nm": 49, "650 nm": 49}, "permittivity_at_633_nm": {"ε1": -1.4, "ε2": 14}, "dip_in_reflectance": {"wavelength_nm": 510, "reflectance_percent": 43}, "interband_ε2": {"0.5 eV": 42, "0.75 eV": 22, "1 eV": 19, "1.25 eV": 14, "1.5 eV": 18, "2 eV": 14, "3 eV": 6.3, "5 eV": 5.9}, "plasmonic_quality_−ε1/ε2_at_633_nm": 0.1, "colour_CIELAB": {"L*": 74, "a*": 4, "b*": 2, "C*": 4}, "sunlight_absorbed_by_an_opaque_piece_percent": 50, "daylight_through_a_10_nm_film_percent": 39, "width_of_hyperbolic_range_eV": 0.0, "absorption_of_a_small_sphere_in_water_um2_per_um3": {"400 to 700 nm": 28, "700 to 1350 nm": 7.8}, "mean_interband_ε2_from_800_to_2500_nm": 21}, "structure": {"origin_choice": 2, "cell": {"a": 4.734, "c": 7.656}, "sites": [["Sr", "2c", 0.25, 0.25, 0.3637], ["Sc", "2a", 0.75, 0.25, 0], ["Au", "2c", 0.25, 0.25, 0.8053]], "relaxed_in": "r²SCAN", "starting_structure": "a calculated one from the Alexandria database"}, "ground_state": {"method": "r²SCAN", "program": "dft", "energy_above_hull_meV_per_atom": 67, "magnetic_order": "ferromagnetic", "kind_of_order_is_decided_in_this_method": false}, "notes_on_the_results": {"notes": ["The free electrons' plasma energy is 2.61 eV (3.0 across c and 1.7 along c). The plasmon is given for light polarised across c, where the crystal conducts best. That polarisation's ε₁ first rises through zero at 3.78 eV, but with an ε₂ of 2.5 that is too damped to count as a plasmon. With such a loss a zero counts only if its width is under a fifth of its energy, and this one's width is 0.80 eV. The lowest zero that is sharp, or has little loss, is the plasmon at 10.91 eV.", "Up to 8 eV, the mean ε₂ of the transitions between bands has a local peak of 6.9 at 5.2 eV. For light polarised across c, the ε₂ of the transitions between bands is already over 1 at 0.3 eV, the lowest energy that is looked at, so no onset is given. A clear window, in which it stays under 1 just above the plasmon, is looked for only where the plasmon lies under 5 eV.", "At 633 nm, depending on the polarisation, it reflects 46% across c and 56% along c, a contrast of 10 points.", "Between 0.5 and 5 eV, a small sphere of it in water absorbs with its most prominent peak at 3.63 eV, where its cross-section for each volume is 68 μm² per μm³ and ε is −1.7 + 4.8i for the polarisation that absorbs most. The sphere's plasmon needs ε₁ near −3.5 and a small ε₂.", "From 0.76 eV to 1.83 eV, ε₁ is negative for one polarisation and positive for another, and that is the widest of several such stretches. But to count as hyperbolic it has to be larger in size than ε₂ in both, and no such range is 0.05 eV wide. Within that stretch it comes nearest at 1.12 eV, where ε is −6.6 + 19i across c and 11 + 12i along c.", "The remaining notes are on the crystal's structure and ground state.", "The magnetic order is undecided, since the lowest states are too close to rank with confidence. DFT often gives a metal weak moments that the real one lacks, so this one's may not be real.", "Spin–orbit coupling takes the ground state's largest spin moment from 0.17 to 0.11 μB."]}, "run_times": {"this_property": ["r²SCAN single point with independent-particle optics (6 atoms, 512 k-points, 110 bands, k·p interpolation between the k-points, spin-polarised): 2.1 min on 4 vCPUs (AMD EPYC)."]}}